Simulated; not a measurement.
{"formula": "Ba4Sr2Y3Sb3O18", "space_group": "P1", "property": "refractive index and optical absorption", "method": {"name": "r²SCAN by independent particles, moved to HSE06's gap, without excitons, local fields, phonons or spin–orbit coupling", "program": "dft", "known_error": "In our tests on 54 crystals with direct gaps over 1.2 eV, it missed the refractive index measured below the gap by 3% on average, while Abbe numbers were about a quarter too high, and absorption near the edge was often only half the measured."}, "notes": ["If p, d or f levels of Sb form a band edge, spin–orbit coupling mixes them, which can brighten a weak or forbidden transition, though not one that parity forbids.", "The remaining notes are on the crystal's structure and ground state.", "The gap in r²SCAN is typically 20 to 30% too narrow, by our tests."], "structure": {"cell": {"a": 5.931, "b": 5.92, "c": 13.259, "alpha": 102.81, "beta": 103.1, "gamma": 90.27}, "sites": [["Ba", "1a", 0, 0, 0], ["Ba", "1a", 0.168, 0.1702, 0.3337], ["Ba", "1a", 0.3379, 0.3349, 0.6692], ["Ba", "1a", 0.6695, 0.6676, 0.3343], ["Sr", "1a", 0.5076, 0.4965, 0.0002], ["Sr", "1a", 0.8459, 0.8268, 0.6638], ["Y", "1a", 0.2554, 0.7532, 0.5022], ["Y", "1a", 0.5846, 0.0825, 0.1659], ["Y", "1a", 0.92, 0.4161, 0.8342], ["Sb", "1a", 0.0844, 0.5824, 0.1657], ["Sb", "1a", 0.4211, 0.9173, 0.8343], ["Sb", "1a", 0.7546, 0.2537, 0.5027], ["O", "1a", 0.1871, 0.6871, 0.3241], ["O", "1a", 0.1668, 0.7151, 0.8498], ["O", "1a", 0.218, 0.1863, 0.8364], ["O", "1a", 0.3048, 0.3303, 0.1672], ["O", "1a", 0.3048, 0.8151, 0.6775], ["O", "1a", 0.3322, 0.786, 0.1463], ["O", "1a", 0.525, 0.0339, 0.9911], ["O", "1a", 0.5179, 0.035, 0.519], ["O", "1a", 0.5334, 0.5052, 0.502], ["O", "1a", 0.6264, 0.6522, 0.8411], ["O", "1a", 0.6533, 0.1503, 0.3444], ["O", "1a", 0.6793, 0.1037, 0.8111], ["O", "1a", 0.8401, 0.371, 0.182], ["O", "1a", 0.8539, 0.3698, 0.6595], ["O", "1a", 0.8649, 0.8352, 0.1657], ["O", "1a", 0.9774, 0.0041, 0.5074], ["O", "1a", 0.9956, 0.4684, 0.4863], ["O", "1a", 0.9701, 0.479, 0.0091]], "relaxed_in": "r²SCAN", "starting_structure": "a calculated one from the Materials Project"}, "values": {"refractive_index_at_long_wavelengths": 1.91, "electronic_permittivity": 3.65, "refractive_index_at_589_nm": 1.94, "refractive_index_at_589_nm_by_polarisation": {"at 40° from a": 1.94, "at 39° from b": 1.94, "at 51° from a": 1.95}, "birefringence_at_long_wavelengths": 0.01, "birefringence_at_589_nm": 0.01, "abbe_number": 47, "onset_of_direct_absorption_at_1_per_μm_eV": 6.18, "onset_above_band_gap_eV": 0.49, "onset_of_direct_absorption_at_10_per_μm_eV": 6.63, "direct_absorption_at_589_nm_per_μm": 0, "efficiency_of_an_ideal_solar_cell_0.5_μm_thick_by_direct_absorption_percent": 0.0}, "ground_state": {"method": "r²SCAN", "program": "dft", "energy_above_hull_meV_per_atom": 12, "magnetic_order": "none"}, "notes_on_the_results": {"notes": ["Every transition is moved up by 0.96 eV, which makes the least direct gap 5.70 eV, as in HSE06. That is also its band gap, to within 0.02 eV.", "The transition across r²SCAN's least direct gap, at Γ, is forbidden or nearly so: its Kane energy 2|p|²/m is under 0.01 eV. The first transition at that point whose mean Kane energy is 1 eV or more lies 0.49 eV higher.", "Direct absorption that is under 1 per μm, but can still matter in a thick piece, begins at the least direct gap of 5.70 eV.", "The polarisations' onsets lie close together: their spread, from where one reaches 1 per μm to where all do, is 0.04 eV.", "Up to 13 eV, the mean ε₂, smoothed by 0.1 eV, has peaks of 5.1 at 8.4 eV and 5.1 at 10.0 eV.", "The onsets share the error of HSE06's gap. In our tests on crystals other than halides to which it gave 4 to 6 eV, HSE06 missed 14 measured band gaps by 0.4 eV on average, nearly always too narrow, and 28 edges of absorption by as much, either way."]}, "run_times": {"this_property": ["HSE06 single point with band energies (30 atoms, 18 k-points, bands at 9 k-points): 2.4 min on 16 vCPUs (Intel Xeon).", "r²SCAN single point with independent-particle optics (30 atoms, 50 k-points, 261 bands, k·p interpolation between the k-points): 2.5 min on 16 vCPUs (AMD EPYC).", "r²SCAN single point with independent-particle optics (30 atoms, 50 k-points, 1 k-point for the optics, 103 empty bands): 55 s on 16 vCPUs (AMD EPYC).", "Together these used 93 vCPU-minutes."]}}